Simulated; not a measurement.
{"formula": "CuCrGeS4", "space_group": "Imma", "property": "lattice thermal conductivity", "of": {"temperature_K": 600}, "method": {"name": "the phonons' Boltzmann equation with three-phonon, four-phonon and isotope scattering but none by spins, and wave-like tunnelling between branches, on forces from r²SCAN", "program": "The DFT code, phono3py 4.13 and FourPhonon 1.3, with our own scripts for the force constants", "known_error": "In our test of r²SCAN near 300 K on 44 crystals that are bonded in three dimensions, it lay typically 13% above single crystals' measured values and 50% above polycrystals', and one in ten was off by a factor of 2. None of those was a metal or a magnet, or held hydrogen."}, "notes": ["The crystal is taken as perfectly ordered, and any mixing of its elements on one kind of site, as in a solid solution, would usually lower the conductivity, and greatly if their masses differ widely.", "The conductivity is a mean over directions, for the perfect lattice as it is at 0 K, whether or not that survives to this temperature.", "The forces are those of the antiferromagnetic state that was calculated, at 0 K. Heat that the spins carry is left out, and so is their scattering of phonons. That scattering would lower the lattice's part, above all where the spins are disordered. In our test at 300 K, MnF₂, MnO and MnTe, and NiO and Fe₂O₃ with a U, came out at 0.7 to 1.4 times their measured conductivities, but Cr₂O₃ at 3.4 times.", "The strongest bonds set the cubic forces' share, which says little of a loosely held atom.", "The carriers' medians are weighted by the heat that each mode carries, and that of the free path needn't be the product of the other two. These medians follow whichever modes still carry the heat, so more scattering can raise them.", "Branches are counted from the lowest at each wavevector.", "The phonons' mesh has 490 wavevectors, and a listed mode's share of the heat is that of all its equivalent wavevectors together. The modes nearest Γ also stand for the longer waves that the mesh misses, so their shares, and those of the lowest frequencies, depend on the mesh.", "Tunnelling between branches is in the conductivity, and is left out of the shares of the heat and of the medians.", "An element's sites are numbered in the order in which the structure lists them.", "The heat capacity and the diffusivity too are the vibrations' alone.", "Wavevectors q are in the reciprocal axes of the conventional cell.", "The remaining notes are on the crystal's structure and ground state.", "r²SCAN can choose the wrong magnetic order, or give one to a crystal that really has none."], "caution": "Some of these results are doubtful; see the notes after them.", "structure": {"cell": {"a": 7.017, "b": 7.063, "c": 9.866}, "sites": [["Cu", "4e", 0, 0.25, 0.6314], ["Cr", "4c", 0.25, 0.25, 0.25], ["Ge", "4a", 0, 0, 0], ["S", "8h", 0, 0.0179, 0.2426], ["S", "8i", 0.2396, 0.25, 0.0072]], "relaxed_in": "r²SCAN", "starting_structure": "a calculated one from the Alexandria database"}, "values": {"conductivity_W_per_m_K": 4.3, "conductivity_by_axis_W_per_m_K": {"a": 4.3, "b": 4.2, "c": 4.3}, "isotopically_pure_conductivity_W_per_m_K": 4.3, "conductivity_in_100_nm_grains_W_per_m_K": 2.6, "conductivity_by_axis_within_one_100_nm_grain_W_per_m_K": {"a": 2.6, "b": 2.5, "c": 2.5}, "frequency_below_which_heat_is_carried_in_100_nm_grains_cm-1": {"50%": 64, "90%": 163}, "percent_of_heat_by_the_lowest_three_branches_in_100_nm_grains": 78, "lattice_thermal_diffusivity_mm2_per_s": 1.9, "isochoric_heat_capacity_MJ_per_m3_K": 2.3, "heat_carriers": {"median_free_path_nm": 64, "median_speed_km_per_s": 3.2, "median_lifetime_ps": 14, "percent_of_heat_capacity_that_carries_half_the_heat": 0.34}, "frequency_below_which_heat_is_carried_cm-1": {"50%": 50, "90%": 122}, "percent_of_heat_by_frequency_cm-1": {"0 to 40": 34, "40 to 60": 31, "60 to 80": 17, "80 to 100": 7, "100 to 120": 2, "120 to 140": 2, "140 to 160": 2, "160 to 180": 1, "over 180": 5}, "percent_of_heat_by_branch": {"1": 27, "2": 38, "3": 23, "4": 2, "5": 1, "6": 0, "7 to 42": 10}, "modes_that_carry_the_most_heat": [{"branch": 2, "at": "q = (0, 1/7, 0)", "equivalent_wavevectors": 2, "frequency_cm-1": 27, "speed_km_per_s": 3.9, "lifetime_ps": 83, "percent_of_heat": 4.0}, {"branch": 3, "at": "q = (1/7, 0, 0)", "equivalent_wavevectors": 2, "frequency_cm-1": 41, "speed_km_per_s": 5.8, "lifetime_ps": 35, "percent_of_heat": 3.9}, {"branch": 2, "at": "q = (0, 0, 1/5)", "equivalent_wavevectors": 2, "frequency_cm-1": 26, "speed_km_per_s": 3.7, "lifetime_ps": 80, "percent_of_heat": 3.6}, {"branch": 2, "at": "q = (1/7, 1/7, 1/5)", "equivalent_wavevectors": 8, "frequency_cm-1": 43, "speed_km_per_s": 3.5, "lifetime_ps": 29, "percent_of_heat": 3.5}, {"branch": 3, "at": "q = (0, 1/7, 0)", "equivalent_wavevectors": 2, "frequency_cm-1": 42, "speed_km_per_s": 6.1, "lifetime_ps": 26, "percent_of_heat": 3.1}, {"branch": 1, "at": "q = (0, 0, 1/5)", "equivalent_wavevectors": 2, "frequency_cm-1": 25, "speed_km_per_s": 3.6, "lifetime_ps": 72, "percent_of_heat": 3.0}, {"branch": 3, "at": "q = (0, 0, 1/5)", "equivalent_wavevectors": 2, "frequency_cm-1": 39, "speed_km_per_s": 5.7, "lifetime_ps": 29, "percent_of_heat": 3.0}, {"branch": 2, "at": "q = (1/7, 0, 0)", "equivalent_wavevectors": 2, "frequency_cm-1": 26, "speed_km_per_s": 3.7, "lifetime_ps": 67, "percent_of_heat": 3.0}], "heat_capacity_weighted_anharmonic_linewidth_percent_of_frequency": 3.2, "cubic_forces_at_classical_thermal_displacements_percent_of_harmonic": 24, "four_phonon_percent_of_heat_carrying_phonons_scattering": 12, "tunnelling_percent_of_conductivity": 7}, "ground_state": {"method": "r²SCAN", "program": "dft", "energy_above_hull_meV_per_atom": 0, "magnetic_order": "antiferromagnetic"}, "notes_on_the_results": {"notes": ["The force constants were fitted to the forces in 50 randomly displaced supercells, without the long-range forces of Born charges, which couldn't be calculated.", "The conductivity would be 13% higher without four-phonon scattering, and unchanged in the relaxation-time approximation.", "Our own correction for the longest sound waves, which phono3py's mesh samples poorly, gives 19% of the conductivity.", "The grains' walls are taken to scatter every phonon. The conductivity in grains includes 0.28 W/(m K) of tunnelling, which was calculated again with the walls' scattering added to the modes' widths. The values by axis within one grain include tunnelling.", "Tunnelling isn't calculated again for the mean values without four-phonon scattering and with one isotope of each element, but is held at 0.28 W/(m K).", "By the fitted force constants, the lowest optical mode at Γ is 96 cm⁻¹, moving the atoms mostly along a, with 85% of its kinetic energy on Ge and 12% on S; and the lowest mode of the waves that double the cell, at q = (1/2, 0, 1/2), is 69 cm⁻¹, moving the atoms mostly along b, with 53% of its kinetic energy on Ge, 28% on S (19% on S2) and 13% on Cu. A mode can be low because its atoms are heavy, so these shares needn't show which atom is held most loosely.", "A separate calculation of its harmonic spectrum, by frozen waves, found no imaginary mode at its own wavevectors.", "The remaining notes are on the crystal's structure and ground state.", "Without a U, the gap in r²SCAN of a compound with moments on an open d shell can be several times too narrow."]}, "run_times": {"this_property": ["Drawing of randomly displaced supercells: 4 s on 4 vCPUs (Intel Xeon).", "r²SCAN single point, 54 runs (spin-polarised): from 57 s (84 atoms, 12 k-points) to 4.5 min (84 atoms, 48 k-points) on 16 vCPUs, summing to 2.2 h.", "PBEsol+U single point, 6 runs (28 atoms, 24 k-points, spin-polarised): 19 to 27 s each on 4 vCPUs (AMD EPYC), summing to 2.3 min.", "PBEsol+U single point, 2 runs (28 atoms, spin-polarised): 14 s (128 k-points) and 17 s (90 k-points) on 16 vCPUs (AMD EPYC).", "PBEsol+U search for the lowest filling of the orbitals (28 atoms, 4 k-points, spin-polarised, light settings): 12 s on 4 vCPUs (AMD EPYC).", "PBEsol+U relaxation (28 atoms, 36 k-points, spin-polarised, 5 steps): 17 s on 16 vCPUs (AMD EPYC).", "PBEsol+U single point with band energies, 2 runs (28 atoms, 90 k-points, spin-polarised): 15 s (bands at 4 k-points) and 43 s (bands at 72 k-points) on 16 vCPUs (AMD EPYC).", "phono3py and FourPhonon, phonon Boltzmann transport with three-phonon scattering and randomly sampled four-phonon processes, after a fit of force constants to given forces (14 atoms, 490 three-phonon q-points): 4.3 min on 16 vCPUs (AMD EPYC).", "Together these used 38 vCPU-hours."]}}